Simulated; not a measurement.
{"formula": "Sr2Y2Cu2O7", "space_group": "Ima2", "property": "altermagnetism and spin splitting", "method": {"name": "r²SCAN+U (U = 3 eV on Cu)", "program": "dft", "known_error": "Its classing of a given order agreed with a second analysis for all 137 antiferromagnets in our tests, and r²SCAN overstated the largest splitting by 40% in the one metal that we set against photoemission (Yang et al., arXiv:2405.12575)."}, "notes": ["These values belong to the calculated collinear order, which may well not be the real one, and another order would have others.", "The remaining notes are on the crystal's structure and ground state.", "In our tests on ten oxides and oxychlorides of divalent Cu, the gap in r²SCAN with a U missed measured ones by 0.4 eV on average, and was from 1.0 too narrow to 0.4 too wide.", "r²SCAN+U can choose the wrong magnetic order, or give one to a crystal that really has none."], "caution": "Some of these results are doubtful; see the notes after them.", "values": {"is_altermagnet": true, "largest_spin_moment_within_a_sphere_μB": 0.6, "wave_type": "d", "mean_splitting_in_the_top_1_eV_of_filled_states_eV": 0.004, "mean_splitting_in_the_bottom_1_eV_of_empty_states_eV": 0.0, "largest_splitting_in_those_filled_states_eV": 0.03, "is_clearly_below_other_sorts_of_order": false, "best_other_order_less_best_altermagnet_meV_per_magnetic_atom": 0.0}, "structure": {"cell": {"a": 24.446, "b": 5.384, "c": 5.361}, "sites": [["Sr", "8c", 0.1406, 0.0076, 0], ["Y", "4a", 0, 0, 0.0065], ["Y", "4b", 0.25, 0.5376, 0.958], ["Cu", "8c", 0.0691, 0.4999, 0.0059], ["O", "4b", 0.25, 0.5595, 0.5412], ["O", "8c", 0.0582, 0.2503, 0.2566], ["O", "8c", 0.0604, 0.7508, 0.2553], ["O", "8c", 0.1643, 0.0241, 0.5191]], "relaxed_in": "r²SCAN+U (U = 3 eV on Cu)", "starting_structure": "a calculated one from the Alexandria database"}, "ground_state": {"method": "r²SCAN+U", "program": "dft", "energy_above_hull_meV_per_atom": 75, "magnetic_order": "antiferromagnetic"}, "notes_on_the_results": {"notes": ["In the calculated order, spins are opposed in all of the Cu–Cu pairs at 3.38 Å and in all at 3.80 Å. The real crystal's pattern can be another.", "It is an altermagnet, of d-wave type. No translation or inversion takes one spin's atoms to the other's, but a twofold rotation does. So the two spins' bands are split, with a sign that changes across two surfaces through Γ. Of the orders that were searched, the best that isn't an altermagnet lies within 0.5 meV per Cu of it, which is too close to rank. That compares the best order of each sort on the structure and k-points of the search's rougher runs, and so leaves out what each gains by relaxing. The two oppose about the same shares of the near pairs of spins, so a list of orders by those shares may show them as one. An order that alternates from cell to cell is no altermagnet. For each of the 4 distinct ways to double the cell, the one that is most like this order was also run, with no atom moved from this order's own relaxed structure. The lowest of those, which alternates across the (100) planes, lies within 0.5 meV per Cu of it, which is too close to rank. The energy that is given for the best other order counts the lowest of the doubled cells too.", "The splittings leave out spin–orbit coupling, and are between each band and the same band of the other spin at its k-point. A mean splitting is over a mesh of 251 k-points that is skewed to keep off the planes where symmetry allows no splitting. The largest splitting found in the top 1 eV of the filled states is 0.030 eV, between −0.92 and −0.89 eV from the valence top, at a point near k = (0.17, 0.47, 0.47). Bands are paired in order of energy, which understates a splitting where they cross. Here k is in the reciprocal axes of the conventional cell."]}, "run_times": {"this_property": ["r²SCAN+U single point with band energies (26 atoms, 100 k-points, bands at 125 k-points, spin-polarised): 66 s on 16 vCPUs (AMD EPYC).", "r²SCAN+U single point, 5 runs (spin-polarised): from 20 s (26 atoms, 72 k-points) to 1.9 min (52 atoms, 36 k-points) on 16 vCPUs, summing to 4.6 min.", "Together these used 91 vCPU-minutes."]}}